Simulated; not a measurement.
{"formula": "Ce2InBr8", "space_group": "C2/m", "property": "Bader charges", "method": {"name": "r²SCAN+U (U = 1 eV on Ce), with Bader's analysis of the density", "program": "our DFT code", "known_error": "In our tests on over 100 crystals, our DFT code's and VASP's mean charges of an element differed by 0.01 e in the median, and by about 0.3 e at most, in perchlorates, where our DFT code's match a calculation with all the electrons."}, "notes": ["Sites are numbered by element in the order of the structure's list, and are given only where an element's atoms differ by 0.05 e or more.", "A Bader charge is not an oxidation state: in a salt it's usually smaller, and in an alloy it also counts how the atoms share the space.", "Our own script averages the atoms' charges, and gives any maximum of the density on a bond between two like atoms of a non-metal or metalloid to those atoms.", "The remaining notes are on the crystal's structure and ground state.", "In our tests on UO₂, CeO₂ and CeF₃, the gap in r²SCAN+U was about 1 to 3 eV too narrow (against the measured gaps in Chen and Kaltsoyannis, J. Phys. Chem. C 126, 11426, 2022; Lukens et al., Chemical Science, 2023; and Itoh et al., Journal of Luminescence, 2009).", "r²SCAN+U can choose the wrong magnetic order, or give one to a crystal that really has none."], "caution": "The crystal's structure or ground state is in some doubt; see the notes after the results.", "structure": {"cell": {"a": 12.231, "b": 9.201, "c": 6.958, "beta": 105.36}, "sites": [["Ce", "4i", 0.3187, 0, 0.5481], ["In", "2a", 0, 0, 0], ["Br", "4i", 0.1297, 0, 0.7292], ["Br", "4i", 0.4369, 0, 0.2292], ["Br", "8j", 0.1604, 0.2024, 0.2536]], "relaxed_in": "r²SCAN+U (U = 1 eV on Ce)", "starting_structure": "a calculated one from the Alexandria database"}, "values": {"mean_charges_e": {"Ce": 2.0, "In": 1.2, "Br": -0.65}, "charges_of_unlike_sites_e": {"Br1": -0.62, "Br2": -0.67, "Br3": -0.65}, "mean_basin_volumes_Å3": {"Ce": 21.4, "In": 20.6, "Br": 39.0}}, "ground_state": {"method": "r²SCAN+U", "program": "our DFT code", "energy_above_hull_meV_per_atom": 105, "magnetic_order": "antiferromagnetic", "kind_of_order_is_decided_in_this_method": false}, "notes_on_the_results": {"notes": ["The remaining notes are on the crystal's structure and ground state.", "The crystal's relaxation moved far from the starting structure.", "The magnetic order is undecided, since the states that were compared may fill their orbitals differently."]}, "run_times": {"this_property": ["Our DFT code, r²SCAN+U single point with Bader charges (22 atoms, 120 k-points, spin-polarised): 2.2 min on 16 vCPUs (Intel Xeon)."]}}